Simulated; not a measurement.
{"formula": "Ba2Pd2Ga3", "space_group": "C2/m", "property": "surface energy and work function", "of": {"face": "(1 0 0)", "termination": "Ga, with Ba at 0.28 Å beneath it as cut"}, "method": {"name": "r²SCAN on a slab", "program": "dft", "known_error": "In our r²SCAN tests, work functions were 0.2 eV too low on average and up to 0.7 (37 faces of 16 crystals), and five elements' mean surface energies within 21% of measurement; compounds' are untested."}, "notes": ["The surface stress is rough: in our test on one face of a metal, it went from 0.8 to 1.9 N/m with the mesh and the thickness.", "The slab is bare and stoichiometric. A learned potential (PET-OMat) chose its cut and starting positions, from which r²SCAN relaxed it. A reconstruction may have been missed, and no other thickness was tried."], "structure": {"cell": {"a": 11.948, "b": 4.177, "c": 7.938, "beta": 122.38}, "sites": [["Ba", "4i", 0.3676, 0, 0.2454], ["Pd", "4i", 0.3763, 0, 0.7973], ["Ga", "2a", 0, 0, 0], ["Ga", "4i", 0.1602, 0, 0.4351]], "relaxed_in": "r²SCAN", "starting_structure": "a calculated one from the Alexandria database", "slab": {"atoms": 21, "thickness_A": 15.1, "surface_cell": {"a": 4.18, "b": 7.94, "gamma": 90.0}}}, "values": {"surface_energy_J_per_m2": 0.73, "work_function_eV": 2.71, "tensile_surface_stress_averaged_over_directions_N_per_m": 0.4, "outer_atoms_move_out_from_slab_middle_A": {"Ga": -0.14}}, "ground_state": {"method": "r²SCAN", "program": "dft", "energy_above_hull_meV_per_atom": 51, "magnetic_order": "none"}, "notes_on_the_results": {"notes": ["The cut breaks 12.1 Ba–Ga (3.52 to 3.73 Å), 12.1 Ba–Pd (3.45 Å), 6.0 Ba–Ba (3.96 Å), 6.0 Ga–Ga (2.77 Å) and 6.0 Pd–Ga (2.64 Å) bonds per nm², for the two new faces together.", "Another cut of this face gives 0.75 J/m²."]}, "run_times": {"this_property": ["The learned potential PET-OMat, first guess at the structure, which DFT may not use (7 atoms): 12 s on 4 vCPUs (AMD EPYC).", "The learned potential PET-OMat, screening and relaxations of candidate slabs, 3 runs (at most 112 atoms): from 30 s (1 face) to 2.8 min (14 faces) on 16 vCPUs, summing to 3.9 min.", "r²SCAN relaxation in a fixed cell, 5 runs (cell with vacuum): from 30 s (14 atoms, 81 k-points, 4 steps) to 2.3 min (42 atoms, 25 k-points, 6 steps) on 16 vCPUs (Intel Xeon), summing to 6.1 min.", "r²SCAN single point, 10 runs: from 24 s (7 atoms, 1,183 k-points) to 2.9 min (28 atoms, 63 k-points, cell with vacuum) on 16 vCPUs, summing to 12 min.", "Together these used 5.9 vCPU-hours.", "These runs were for 5 cuts of its faces together."]}}